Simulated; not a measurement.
{"formula": "RbNaZn2P2", "space_group": "P-3m1", "property": "band gap under pressure", "method": {"name": "r²SCAN, from cells of slightly less and more volume with the shape and atoms relaxed, at 0 K", "program": "dft", "known_error": "In our tests of r²SCAN on nine mostly stiff crystals without moments, the gap's dE/d ln V was on average 1.0 eV from the measured one and its dE/dP 7 meV per GPa, though a soft crystal's error per GPa can be many times that."}, "notes": ["The remaining notes are on the crystal's structure and ground state.", "The gap in r²SCAN is typically 20 to 30% too narrow, by our tests."], "caution": "Some of these results are doubtful; see the notes after them.", "values": {"gap_slope_with_pressure_meV_per_GPa": null, "gap_slope_with_log_volume_eV": null, "least_direct_gap_slope_with_log_volume_eV": -4.17, "hydrostatic_bulk_modulus_GPa": 36.8}, "structure": {"cell": {"a": 4.046, "c": 9.678}, "sites": [["Rb", "1a", 0, 0, 0], ["Na", "1b", 0, 0, 0.5], ["Zn", "2d", "1/3", "2/3", 0.2854], ["P", "2d", "1/3", "2/3", 0.7206]], "relaxed_in": "r²SCAN", "starting_structure": "a calculated one from the Open Quantum Materials Database"}, "ground_state": {"method": "r²SCAN", "program": "dft", "energy_above_hull_meV_per_atom": 0, "band_gap_eV": 1.31, "magnetic_order": "none"}, "notes_on_the_results": {"notes": ["With 2% less and more volume (steps of 0.02 in ln V), and the shape and atoms relaxed, the pressure changes by +0.76 and −0.71 GPa, which is a bulk modulus of 36.8 GPa. Each 1% of volume changes a by 0.17% and c by 0.65%.", "The r²SCAN gap changes by +37 meV when squeezed and by −83 meV when stretched. Those make no single slope, as the bottom of the conduction bands moves to another k-point when squeezed. The squeezed side alone gives a dE/d ln V of −1.84 eV and the stretched side −4.15, and neither counts as a result.", "The least direct gap changes by +84 meV when squeezed and by −83 meV when stretched, so its dE/d ln V is −4.17 eV and its dE/dP is 113.3 meV per GPa."]}, "run_times": {"this_property": ["r²SCAN relaxation in a fixed cell, 5 runs (6 atoms, 324 k-points): from 9 s (1 step) to 18 s (4 steps) on 4 vCPUs (Intel Xeon), summing to 66 s.", "r²SCAN single point with band energies, 3 runs (6 atoms, 72 k-points, bands at 33 k-points): 6 to 7 s each on 4 vCPUs (Intel Xeon), summing to 20 s.", "Together these used 5.7 vCPU-minutes."]}}